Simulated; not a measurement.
{"formula": "LaPtBN", "space_group": "P4/nmm", "property": "optical response and colour of a metal", "method": {"name": "r²SCAN", "program": "dft", "known_error": "In our tests on 21 metals, its reflectance near 633 nm missed the measured one by 4 percentage points in the median, but by 19 to 28 in copper, TiN and AuAl₂, and in an earlier test by 38 in VN."}, "notes": ["The spectrum is that of independent particles, without local fields or spin–orbit coupling. The free electrons' damping isn't calculated, but taken as 0.1 eV. The transitions between bands are smeared by 0.1 eV, and their lifetimes, which would smooth peaks and dips, are left out.", "A reflectance is a flat surface's at normal incidence, and the colour is that of its mirror reflection in daylight. They and ε are means over polarisations. The film is free-standing and has that mean ε, and the sunlight is AM1.5G. The sphere is far smaller than the wavelength, and a value for a range is a mean over photon energy. The dip is the lowest clear local minimum from 390 to 750 nm, and its place is only rough.", "r²SCAN misplaces the f levels of La, so the transitions from or to them are unreliable.", "The lowest plasmon is taken as the first energy at which ε₁ rises through zero with an ε₂ under 2, or under 5 if that zero is sharp. The strongest peak of energy loss can lie far higher. Over 8 eV ε₁ often grazes zero, so the plasmon can be many eV wide, and another zero could have counted. Its energy hasn't been tested against measurement."], "structure": {"origin_choice": 2, "cell": {"a": 3.837, "c": 7.867}, "sites": [["La", "2c", 0.25, 0.25, 0.3339], ["Pt", "2a", 0.75, 0.25, 0], ["B", "2c", 0.25, 0.25, 0.837], ["N", "2c", 0.25, 0.25, 0.6542]], "relaxed_in": "r²SCAN", "starting_structure": "a calculated one from the Alexandria database"}, "values": {"unscreened_plasma_energy_of_free_electrons_eV": 4.51, "least_unscreened_plasma_energy_over_polarisations_eV": 4.38, "polarisation_of_plasmon_and_onset": "none, as they are those of the mean ε", "lowest_plasmon_eV": 14.0, "interband_onset_eV": null, "reflectance_percent": {"450 nm": 29, "550 nm": 25, "633 nm": 27, "650 nm": 28}, "permittivity_at_633_nm": {"ε1": 1.6, "ε2": 5.5}, "dip_in_reflectance": {"wavelength_nm": 560, "reflectance_percent": 25}, "interband_ε2": {"0.5 eV": 31, "0.75 eV": 22, "1 eV": 14, "1.25 eV": 8.4, "1.5 eV": 6.7, "2 eV": 5.1, "3 eV": 6.9, "5 eV": 6.5}, "colour_CIELAB": {"L*": 58, "a*": 4, "b*": -5, "C*": 7}, "sunlight_absorbed_by_an_opaque_piece_percent": 54, "daylight_through_a_10_nm_film_percent": 59, "width_of_hyperbolic_range_eV": 0.0, "absorption_of_a_small_sphere_in_water_um2_per_um3": {"400 to 700 nm": 17, "700 to 1350 nm": 15}, "mean_interband_ε2_from_800_to_2500_nm": 16}, "ground_state": {"method": "r²SCAN", "program": "dft", "energy_above_hull_meV_per_atom": 78, "magnetic_order": "none"}, "notes_on_the_results": {"notes": ["The free electrons' plasma energy is 4.51 eV (4.4 across c and 4.8 along c). The mean ε₁ first rises through zero at 1.78 eV, but with an ε₂ of 5.8 that is too damped to count as a plasmon. The lowest zero that is sharp, or has little loss, is the plasmon at 14.00 eV.", "Up to 8 eV, the mean ε₂ of the transitions between bands has local peaks of 33 at 0.6 eV and 9.0 at 3.5 eV. It is already over 1 at 0.3 eV, the lowest energy that is looked at, so no onset is given. A clear window, in which it stays under 1 just above the plasmon, is looked for only where the plasmon lies under 5 eV.", "At 633 nm, by axis, ε is 1.1 + 6.3i across c and 2.7 + 3.7i along c. Depending on the polarisation, it reflects 31% across c and 19% along c, a contrast of 13 points by the unrounded values.", "Between 0.5 and 5 eV, a small sphere of it in water absorbs with its most prominent peak at 1.60 eV, where its cross-section for each volume is 26 μm² per μm³ and ε is −2.1 + 4.4i. By 5 eV that cross-section has risen further, to 42. The sphere's plasmon needs ε₁ near −3.5 and a small ε₂.", "From 1.73 eV to 1.81 eV, ε₁ is negative for one polarisation and positive for another. But to count as hyperbolic it has to be larger in size than ε₂ in both, and no such range is 0.05 eV wide. Within that stretch it comes nearest at 1.76 eV, where ε is −0.59 + 6.9i across c and 0.45 + 3.9i along c."]}, "run_times": {"this_property": ["r²SCAN single point with independent-particle optics (8 atoms, 512 k-points, 109 bands, k·p interpolation between the k-points): 2.6 min on 4 vCPUs (Intel Xeon)."]}}